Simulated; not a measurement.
{"material": "WSTe on WTeS", "family": "stacked monolayers of transition-metal dichalcogenides", "design": {"first": "WTeS", "second": "WSTe"}, "method": "VASP, version 6.6.1. Each free sheet is relaxed in r²SCAN+rVV10 within its structure type, after a rough relaxation in PBEsol. Its band edges against the vacuum are HSE06's, plus the shift that spin–orbit coupling gives them in r²SCAN. A common cell of the two, strained by up to about 3% and relaxed in r²SCAN+rVV10, gives the binding energy, the spacing, and the dipole that joining makes, which is added to the free sheets' offsets.", "check_against_measurements": {"summary": "Five measured barriers for electrons, all between dichalcogenides of Mo, W or Pt, were missed by 0.07 eV on average, and the difference between two that share a sheet by 0.13 eV, against 0.29 for predicting no change. Three are differences of excitons' energies that neglect their binding, so are probably too small (Baranowski 2017, Catanzaro 2023, Zhao 2024), one is converted from a valence offset (Li 2021, with Goryca 2019's gaps), and the only one from tunnelling spectra was missed by 0.26 eV (Zhang 2025). No polar sheet, no sheet of Zr, Hf or Pd, and no gap or binding energy was checked.", "properties": {"barrier for electrons": {"bar": "missed, with only five measured junctions and four independent changes, where it asks for six of each (their error in a change was 0.13 eV, against 0.29 for predicting none)", "least_change_taken_as_resolved": "0.3 eV"}}, "failed": {"barrier for holes": "an error in a change of 1.12 eV, against a bar of 0.35 and 1.07 for predicting no change, mostly through three doubtful measurements among nine"}}, "no_result": "The electrons did not reach self-consistency.", "run_times": ["r²SCAN+rVV10 relaxation of a free sheet in VASP, on 10×10 k-points (3 atoms): 247 s on 16 vCPUs (Intel Xeon).", "r²SCAN and HSE06 bands of a free sheet in VASP, on 18×18 k-points (3 atoms): 421 s on 16 vCPUs (AMD EPYC).", "r²SCAN bands of a free sheet with spin–orbit coupling in VASP, on 36×36 k-points (3 atoms): 406 s on 16 vCPUs (Intel Xeon).", "r²SCAN+rVV10 search for the stack's spacing in VASP, on 3×3 k-points (42 atoms): 1,459 s on 16 vCPUs (AMD EPYC).", "r²SCAN+rVV10 relaxation of the stack in VASP, on 3×3 k-points (42 atoms): 1,332 s on 16 vCPUs (Intel Xeon).", "a step, with no result: 1,914 s on 16 vCPUs (AMD EPYC).", "r²SCAN+rVV10 energy and dipole of the stack's lower sheet in VASP, on 3×3 k-points (21 atoms): 472 s on 16 vCPUs (AMD EPYC).", "r²SCAN+rVV10 energy and dipole of the stack's upper sheet in VASP, on 3×3 k-points (21 atoms): 515 s on 16 vCPUs (Intel Xeon)."]}